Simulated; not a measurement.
{"subject": "A step of wet etching: the Zr–O bond of Zr(OH)₃–OZr(OH)₃, attacked in water by HBr, with 3 further water molecules", "context": "The cluster is a free molecule that stands for one site of ZrO₂, with no lattice to hold it. A metal starts with at most four neighbours here, fewer than it has in many solids, and so may react far more easily than its film. Its levels include its uptake of water, which is taken to be fast, so they aren't like for like with a nonmetal's. It can take up only the case's own few waters, which it shares with any second metal, so it may still have too few. The etchant is met in hydrobromic acid. Clusters and etchants are crossed systematically, so this needn't be a workable etch, and one step's rate isn't a film's etch rate.", "cluster_smiles": "[OH][Zr]([OH])([OH])[O:2][Zr:1]([OH])([OH])[OH]", "etchant_smiles": "[BrH:3]", "numbered_atoms": "1 is the centre, 2 leaves it, and 3 or an atom like it attacks. Protons on N, O, S and halogens are free to move, so the names are of the starting forms.", "total_charge": 0, "method": {"search": "A learned potential (OrbMol-v2), with a correction for the solvent that we fitted to DFT, searched at random for the complexes, intermediates and saddles, with protons passing directly or by way of the other molecules. It kept only paths on which the named etchant breaks the named bond, though a water may bind the centre too, and which leave the cluster's other bonds whole. So an attack by another of the molecules, on another bond or on a capping group may be faster. It also left out structures with a further bridge to a metal, which can be much lower. Most of that search ran on a quicker network that we taught to copy the potential, which then refined the lowest. A second search tried more of the waters on each metal, and other ways of sharing them and their protons, at the minima and saddles of the likelier paths, and a third did so again at those that then seemed to decide the barrier. DFT converged those that seemed clearly lower, and ωB97M-V chose among them. B3LYP-D4 binds each of a metal's ligands about 10 kJ/mol more weakly than ωB97M-V. That, and its liking for H₃O⁺, were then allowed for in choosing those forms, the paths and the side wells. All structures are closed shells, so no path by way of radicals, or of the solid's own electrons and holes, was searched.", "structures_and_vibrations": "B3LYP-D4 in PySCF, in a C-PCM continuum of water with SMD's radii (but at least 2 Å for metals), then converged the lowest candidates, followed each saddle downhill to both its ends by relaxations in short steps, and gave the vibrations, by differences of its forces. Its basis is def2-SVP on H to F, and def2-TZVP on heavier atoms without the main groups' f functions, with diffuse functions on N, chalcogens and halogens. Every structure, vibration and energy here is from DFT or beyond. ", "energies": "Final energies are single points by PySCF, in the def2-TZVPD basis with density fitting, in SMD's continuum of water at 25 °C, with SMD18's radii for Br and I and at least 2 Å for each metal. Elements past Kr have def2's scalar-relativistic core potentials, and there is no other relativity, no spin–orbit coupling and no counterpoise correction. The second continuum is C-PCM, with 1.2 times the van der Waals radii (1.32 Å for H, and at least 2.4 Å for metals) and no surface tensions. The values in a vacuum are on the same structures. There most ions with two or more negative charges don't bind their last electrons, which only the basis holds in. CCSD(T) is a composite estimate of its basis limit in a vacuum, with ωB97M-V's solvation energy added: Hartree–Fock in quadruple zeta, MP2's correlation extrapolated from triple and quadruple zeta (both by PySCF), and Psi4's DLPNO-CCSD(T) less its local MP2 in triple zeta, with its normal cut-offs, but for a tight one on pairs and looser ones on triples. The bases are jun-cc-pV(n+d)Z for H, B to F and Al to Cl, cc-pwCVnZ for the d block, and aug-cc-pwCVnZ less its highest diffuse shell for the heavier p block, with core potentials from Cu on. The d block's outer cores and the heavier p block's d shells are correlated, and other cores are frozen. On 14 small reactions of ours, the local approximation was 0.014 eV (0.6% of their mean size) from canonical CCSD(T) on average, and at most 0.04 eV (3%), and bound every complex a little too weakly.", "charges_and_bond_orders": "Charges, Wiberg's bond orders (both in intrinsic atomic orbitals) and frontier levels are ωB97M-V's in SMD. Atoms are numbered by their lines in that point's own structure, and angles are in degrees.", "free_energies": "A free energy adds to each method's energy the zero-point and thermal terms of a rigid rotor and harmonic oscillator, with Grimme's free-rotor entropy for soft modes, at 1 mol/L. Each state is the lowest arrangement that was found for it, with no symmetry number or entropy of conformers, so values are for one bond. Changes of conformer and of hydrogen bonds, the moves of protons away from an intermediate's centre or within the reactants' and products' complexes, and a metal's uptake of water are all taken to be fast.", "barriers_and_rates": "The barrier is the largest rise in free energy along the path, from the separate reactants, their complex, or any intermediate that is reached before that rise's top. B3LYP-D4, with estimated thermal terms, judges which minima off the path are so reached. But where such a minimum seemed deep enough to raise the barrier, and its way in lay within about 30 kJ/mol of that top, ωB97M-V at 25 °C settles it for all methods. Every method's barrier is along the path that is lowest by ωB97M-V, which needn't be its own lowest. Rates are Eyring's, with no tunnelling or recrossing. The continuum is that of pure water at 25 °C at every temperature, which is a rough stand-in for a hot or concentrated bath, and its own entropy is counted in the energy. Bringing molecules together costs a gas's entropy here, so a barrier from the separate reactants probably grows too fast with temperature, by roughly 15 kJ/mol in 100 K, and these rates give no reliable activation energy."}, "known_errors": "These calculations missed their check against measurements, in every method. On 31 measured rates of molecules in water, ωB97M-V's barriers are 13 kJ/mol (17%) off on average, which is over a hundredfold in rate. It orders 49 of 53 clearly different pairs of molecules' rates rightly, but its differences are about as far off as the measured ones are large. Against 19 etch rates of Si, Ge and their compounds, each taken as one site's barrier, it's 27 kJ/mol (30%) off, and orders only 16 of 21 clear pairs rightly, so it doesn't predict selectivities. Its 22 activation energies are 30 kJ/mol (51%) too low on average. No molecule tested an oxidation, fluoride's attack on Si, or any bond of Si or Ge but Si–O, and nothing tested HfO₂, ZrO₂, a low-k film or any III–V compound but AlN. For metals, ωB97M-V's barriers are 15 kJ/mol (29%) too low on average for eight exchanges on dissolved Al and Ga. Against nine etch rates of metals' oxides they are 44 (54%) too low, and order only 8 of 14 clear pairs rightly. In our own tests, three new searches in place of the one, with an earlier and less thorough way of following them up, moved 102 barriers by 4 kJ/mol (6%) on average, 13 of them by over 10, and by at most 26. Converging and vibrating the structures again in a triple-zeta basis on every atom moved 21 smaller cases' barriers by 1.2 kJ/mol (1.4%) on average, and by at most 4. The forces leave out the grid's response. Adding it, on a finer grid, moved 34 structures' free energies by 0.3 kJ/mol on average (0.4% of a typical barrier), and by at most 3.", "separate_reactants": {"about": "The zero of every level is the cluster alone at 1 mol/L, and the etchant together with its waters at 1 mol/L, each in the continuum. That leaves out the coming together of Br⁻ and H₃O⁺ from a dilute bath, whose free energy is +25 kJ/mol by ωB97M-V at 1 mol/L, from three waters round each. Its metal has taken up no more water there, so the other levels include any that it then binds.", "cluster": {"centre": "Zr6", "centre's_charge": 1.84, "centre's_neighbours": [{"atoms": "Zr6–O5", "group": "O(Zr), which leaves", "length_ang": 1.965, "bond_order": 0.93, "charge": -0.84, "hydrogen_bonds_accepted": 0}, {"atoms": "Zr6–O7", "group": "OH", "length_ang": 2.01, "bond_order": 0.8, "charge": -0.86, "hydrogen_bonds_accepted": 1, "angle_from_the_leaving_atom": 103}, {"atoms": "Zr6–O8", "group": "OH", "length_ang": 1.994, "bond_order": 0.86, "charge": -0.87, "hydrogen_bonds_accepted": 0, "angle_from_the_leaving_atom": 111}, {"atoms": "Zr6–O9", "group": "OH", "length_ang": 1.986, "bond_order": 0.89, "charge": -0.86, "hydrogen_bonds_accepted": 0, "angle_from_the_leaving_atom": 114}], "highest_filled_eV": -10.892, "lowest_empty_eV": 0.507}, "etchant_with_its_waters": {"molecules": "Br⁻ + H₃O⁺ + 2 H₂O", "highest_filled_eV": -9.061}}, "mechanism": "binding first: the metal takes a new group, beside its waters or in place of one, and the bond breaks afterwards", "lowest_path_found": [{"point": "the reactants' complex", "molecules": "Zr₂H₁₃O₁₀⁺ + Br⁻", "free_energy_at_25_C_kJ_per_mol": {"ωB97M-V": -101.5, "PBE0-D3(BJ)": -76.1, "r²SCAN-D4": -88.1, "LC-ωPBE-D3(BJ)": -96.9, "ωB97M-V in C-PCM": -133.0}, "energy_without_thermal_terms_by_ωB97M-V_kJ_per_mol": -172.1, "centre": "Zr6", "centre's_charge": 1.75, "centre's_neighbours": [{"atoms": "Zr6–O5", "group": "OH(Zr), which leaves", "length_ang": 2.179, "bond_order": 0.46, "charge": -0.82, "hydrogen_bonds_accepted": 0}, {"atoms": "Zr6–O7", "group": "OH₂", "length_ang": 2.29, "bond_order": 0.32, "charge": -0.72, "hydrogen_bonds_accepted": 0, "angle_from_the_leaving_atom": 79}, {"atoms": "Zr6–O8", "group": "OH", "length_ang": 2.04, "bond_order": 0.73, "charge": -0.82, "hydrogen_bonds_accepted": 1, "angle_from_the_leaving_atom": 87}, {"atoms": "Zr6–O9", "group": "OH₂", "length_ang": 2.343, "bond_order": 0.29, "charge": -0.71, "hydrogen_bonds_accepted": 0, "angle_from_the_leaving_atom": 82}, {"atoms": "Zr6–O11", "group": "OH", "length_ang": 1.997, "bond_order": 0.89, "charge": -0.84, "hydrogen_bonds_accepted": 0, "angle_from_the_leaving_atom": 160}, {"atoms": "Zr6–O12", "group": "OH", "length_ang": 1.991, "bond_order": 0.89, "charge": -0.84, "hydrogen_bonds_accepted": 0, "angle_from_the_leaving_atom": 96}]}, {"point": "saddle 1", "what": "Between the two ends of its descents, Zr6–Br10 forms.", "unstable_mode_per_cm": "44i", "that_mode_mostly_changes": ["Zr6–Br10"], "free_energy_at_25_C_kJ_per_mol": {"ωB97M-V": -76.7, "PBE0-D3(BJ)": -47.9, "r²SCAN-D4": -61.6, "LC-ωPBE-D3(BJ)": -71.3, "ωB97M-V in C-PCM": -113.7}, "energy_without_thermal_terms_by_ωB97M-V_kJ_per_mol": -145.7, "centre": "Zr6", "centre's_charge": 1.77, "centre's_neighbours": [{"atoms": "Zr6–O5", "group": "OH(Zr), which leaves", "length_ang": 2.1, "bond_order": 0.56, "charge": -0.81, "hydrogen_bonds_accepted": 0}, {"atoms": "Zr6–O7", "group": "OH", "length_ang": 1.999, "bond_order": 0.87, "charge": -0.85, "hydrogen_bonds_accepted": 0, "angle_from_the_leaving_atom": 141}, {"atoms": "Zr6–O8", "group": "OH₂", "length_ang": 2.283, "bond_order": 0.33, "charge": -0.73, "hydrogen_bonds_accepted": 0, "angle_from_the_leaving_atom": 79}, {"atoms": "Zr6–O9", "group": "OH", "length_ang": 1.988, "bond_order": 0.9, "charge": -0.84, "hydrogen_bonds_accepted": 0, "angle_from_the_leaving_atom": 95}, {"atoms": "Zr6–Br10", "group": "Br", "length_ang": 3.78, "bond_order": 0.1, "charge": -0.83, "hydrogen_bonds_accepted": 1, "angle_from_the_leaving_atom": 56}, {"atoms": "Zr6–O12", "group": "OH", "length_ang": 2.006, "bond_order": 0.8, "charge": -0.82, "hydrogen_bonds_accepted": 1, "angle_from_the_leaving_atom": 101}]}, {"point": "intermediate 1", "what": "an intermediate with the bond whole, and a new group other than water on the metal", "molecules": "Zr₂H₁₃O₁₀Br", "free_energy_at_25_C_kJ_per_mol": {"ωB97M-V": -118.9, "PBE0-D3(BJ)": -85.0, "r²SCAN-D4": -100.1, "LC-ωPBE-D3(BJ)": -114.7, "ωB97M-V in C-PCM": -167.9}, "energy_without_thermal_terms_by_ωB97M-V_kJ_per_mol": -179.7, "centre": "Zr6", "centre's_charge": 1.64, "centre's_neighbours": [{"atoms": "Zr6–O5", "group": "OH(Zr), which leaves", "length_ang": 2.166, "bond_order": 0.48, "charge": -0.82, "hydrogen_bonds_accepted": 0}, {"atoms": "Zr6–O7", "group": "OH₂", "length_ang": 2.349, "bond_order": 0.28, "charge": -0.71, "hydrogen_bonds_accepted": 0, "angle_from_the_leaving_atom": 81}, {"atoms": "Zr6–O8", "group": "OH", "length_ang": 1.979, "bond_order": 0.94, "charge": -0.82, "hydrogen_bonds_accepted": 0, "angle_from_the_leaving_atom": 161}, {"atoms": "Zr6–O9", "group": "OH", "length_ang": 2.015, "bond_order": 0.8, "charge": -0.81, "hydrogen_bonds_accepted": 1, "angle_from_the_leaving_atom": 92}, {"atoms": "Zr6–Br10", "group": "Br", "length_ang": 2.817, "bond_order": 0.51, "charge": -0.65, "hydrogen_bonds_accepted": 0, "angle_from_the_leaving_atom": 79}, {"atoms": "Zr6–O12", "group": "OH", "length_ang": 2.044, "bond_order": 0.71, "charge": -0.83, "hydrogen_bonds_accepted": 1, "angle_from_the_leaving_atom": 90}], "imaginary_modes_counted_as_real_per_cm": ["28i"]}, {"point": "saddle 2", "what": "Between the two ends of its descents, Zr6–O5 breaks.", "unstable_mode_per_cm": "85i", "that_mode_mostly_changes": ["O5–Zr6"], "free_energy_at_25_C_kJ_per_mol": {"ωB97M-V": -65.0, "PBE0-D3(BJ)": -40.9, "r²SCAN-D4": -54.9, "LC-ωPBE-D3(BJ)": -62.7, "ωB97M-V in C-PCM": -107.6}, "energy_without_thermal_terms_by_ωB97M-V_kJ_per_mol": -128.2, "centre": "Zr6", "centre's_charge": 1.67, "centre's_neighbours": [{"atoms": "Zr6–O5", "group": "OH(Zr), which leaves", "length_ang": 3.204, "bond_order": 0.05, "charge": -0.82, "hydrogen_bonds_accepted": 1}, {"atoms": "Zr6–O7", "group": "OH", "length_ang": 1.996, "bond_order": 0.88, "charge": -0.87, "hydrogen_bonds_accepted": 0, "angle_from_the_leaving_atom": 60}, {"atoms": "Zr6–O8", "group": "OH", "length_ang": 2.082, "bond_order": 0.64, "charge": -0.85, "hydrogen_bonds_accepted": 1, "angle_from_the_leaving_atom": 75}, {"atoms": "Zr6–O9", "group": "OH", "length_ang": 1.978, "bond_order": 0.94, "charge": -0.83, "hydrogen_bonds_accepted": 0, "angle_from_the_leaving_atom": 165}, {"atoms": "Zr6–Br10", "group": "Br", "length_ang": 2.79, "bond_order": 0.53, "charge": -0.63, "hydrogen_bonds_accepted": 0, "angle_from_the_leaving_atom": 76}, {"atoms": "Zr6–O12", "group": "OH", "length_ang": 2.073, "bond_order": 0.64, "charge": -0.84, "hydrogen_bonds_accepted": 1, "angle_from_the_leaving_atom": 90}]}, {"point": "the products' complex", "molecules": "ZrH₇O₅Br + ZrH₆O₅", "free_energy_at_25_C_kJ_per_mol": {"ωB97M-V": -76.1, "PBE0-D3(BJ)": -52.3, "r²SCAN-D4": -64.0, "LC-ωPBE-D3(BJ)": -74.8, "ωB97M-V in C-PCM": -123.6}, "energy_without_thermal_terms_by_ωB97M-V_kJ_per_mol": -139.3, "centre": "Zr6", "centre's_charge": 1.61, "centre's_neighbours": [{"atoms": "Zr6–O5", "group": "OH(Zr), which leaves", "length_ang": 6.637, "bond_order": 0, "charge": -0.88, "hydrogen_bonds_accepted": 0}, {"atoms": "Zr6–O7", "group": "OH₂", "length_ang": 2.265, "bond_order": 0.35, "charge": -0.72, "hydrogen_bonds_accepted": 0}, {"atoms": "Zr6–O8", "group": "OH", "length_ang": 1.978, "bond_order": 0.93, "charge": -0.82, "hydrogen_bonds_accepted": 0}, {"atoms": "Zr6–O9", "group": "OH", "length_ang": 1.983, "bond_order": 0.92, "charge": -0.83, "hydrogen_bonds_accepted": 0}, {"atoms": "Zr6–Br10", "group": "Br", "length_ang": 2.776, "bond_order": 0.56, "charge": -0.62, "hydrogen_bonds_accepted": 0}, {"atoms": "Zr6–O11", "group": "OH₂", "length_ang": 2.276, "bond_order": 0.34, "charge": -0.73, "hydrogen_bonds_accepted": 0}, {"atoms": "Zr6–O12", "group": "OH", "length_ang": 2.058, "bond_order": 0.67, "charge": -0.83, "hydrogen_bonds_accepted": 1}]}], "barrier": {"at_25_C_kJ_per_mol": {"ωB97M-V": 53.8, "PBE0-D3(BJ)": 44.1, "r²SCAN-D4": 45.5, "LC-ωPBE-D3(BJ)": 52.0, "ωB97M-V in C-PCM": 60.9}, "range_over_the_methods_kJ_per_mol": 16.8, "that_range_as_percent_of_ωB97M-V's_barrier": 31, "by_ωB97M-V_it_runs": "from intermediate 1 to saddle 2", "its_parts_by_ωB97M-V_kJ_per_mol": {"energy_in_a_vacuum": 83.1, "the_continuum": -31.6, "zero_point_energy": -0.7, "thermal_enthalpy": -4.1, "minus_T_times_entropy": 7.2}, "the_same_rise_by_the_structures'_B3LYP-D4_kJ_per_mol": 49.4}, "rates": [{"celsius": 25, "barrier_by_ωB97M-V_kJ_per_mol": 53.8, "log10_of_the_rate_per_second_with_1_mol_per_L_of_etchant_with_its_parts_together": {"ωB97M-V": 3.4, "PBE0-D3(BJ)": 5.1, "r²SCAN-D4": 4.8, "LC-ωPBE-D3(BJ)": 3.7, "ωB97M-V in C-PCM": 2.1}}, {"celsius": 80, "barrier_by_ωB97M-V_kJ_per_mol": 55.0, "log10_of_the_rate_per_second_with_1_mol_per_L_of_etchant_with_its_parts_together": {"ωB97M-V": 4.7, "PBE0-D3(BJ)": 6.2, "r²SCAN-D4": 6.0, "LC-ωPBE-D3(BJ)": 5.0, "ωB97M-V in C-PCM": 3.8}}], "other_minima": [{"point": "intermediate 2", "what": "an intermediate with the bond whole, and a new group other than water on the metal", "molecules": "Zr₂H₁₃O₁₀Br", "free_energy_at_25_C_kJ_per_mol": {"ωB97M-V": -114.3, "PBE0-D3(BJ)": -81.9, "r²SCAN-D4": -100.3, "LC-ωPBE-D3(BJ)": -107.3, "ωB97M-V in C-PCM": -168.5}, "energy_without_thermal_terms_by_ωB97M-V_kJ_per_mol": -181.9, "centre": "Zr6", "centre's_charge": 1.59, "centre's_neighbours": [{"atoms": "Zr6–O5", "group": "O(Zr), which leaves", "length_ang": 1.987, "bond_order": 0.86, "charge": -0.81, "hydrogen_bonds_accepted": 0}, {"atoms": "Zr6–O7", "group": "OH", "length_ang": 1.997, "bond_order": 0.88, "charge": -0.85, "hydrogen_bonds_accepted": 0, "angle_from_the_leaving_atom": 101}, {"atoms": "Zr6–O8", "group": "OH₂", "length_ang": 2.32, "bond_order": 0.31, "charge": -0.74, "hydrogen_bonds_accepted": 0, "angle_from_the_leaving_atom": 84}, {"atoms": "Zr6–O9", "group": "OH", "length_ang": 1.995, "bond_order": 0.89, "charge": -0.85, "hydrogen_bonds_accepted": 0, "angle_from_the_leaving_atom": 101}, {"atoms": "Zr6–Br10", "group": "Br", "length_ang": 2.813, "bond_order": 0.5, "charge": -0.65, "hydrogen_bonds_accepted": 0, "angle_from_the_leaving_atom": 156}, {"atoms": "Zr6–O12", "group": "OH₂", "length_ang": 2.306, "bond_order": 0.32, "charge": -0.74, "hydrogen_bonds_accepted": 0, "angle_from_the_leaving_atom": 84}]}], "ways_into_side_wells": [{"from": "the reactants' complex", "to": "intermediate 2", "point": "saddle 3", "what": "Between the two ends of its descents, Zr6–Br10 forms.", "unstable_mode_per_cm": "49i", "that_mode_mostly_changes": ["Zr6–Br10"], "free_energy_at_25_C_kJ_per_mol": {"ωB97M-V": -76.5, "PBE0-D3(BJ)": -49.7, "r²SCAN-D4": -63.8, "LC-ωPBE-D3(BJ)": -68.8, "ωB97M-V in C-PCM": -114.3}, "energy_without_thermal_terms_by_ωB97M-V_kJ_per_mol": -150.6, "centre": "Zr6", "centre's_charge": 1.74, "centre's_neighbours": [{"atoms": "Zr6–O5", "group": "O(Zr), which leaves", "length_ang": 1.968, "bond_order": 0.93, "charge": -0.81, "hydrogen_bonds_accepted": 0}, {"atoms": "Zr6–O7", "group": "OH", "length_ang": 2.058, "bond_order": 0.7, "charge": -0.85, "hydrogen_bonds_accepted": 1, "angle_from_the_leaving_atom": 95}, {"atoms": "Zr6–O8", "group": "OH", "length_ang": 2.009, "bond_order": 0.85, "charge": -0.87, "hydrogen_bonds_accepted": 0, "angle_from_the_leaving_atom": 117}, {"atoms": "Zr6–O9", "group": "OH", "length_ang": 2.038, "bond_order": 0.73, "charge": -0.85, "hydrogen_bonds_accepted": 1, "angle_from_the_leaving_atom": 103}, {"atoms": "Zr6–Br10", "group": "Br", "length_ang": 3.795, "bond_order": 0.08, "charge": -0.83, "hydrogen_bonds_accepted": 2, "angle_from_the_leaving_atom": 145}, {"atoms": "Zr6–O12", "group": "OH₂", "length_ang": 2.35, "bond_order": 0.28, "charge": -0.72, "hydrogen_bonds_accepted": 0, "angle_from_the_leaving_atom": 88}]}], "net_reaction": {"about": "That bond's reaction with the neutral reagent, between separate molecules in the continuum with no explicit water, each at 1 mol/L but for water, which is pure. Against eight measured equilibria, ωB97M-V's net reactions are 28 kJ/mol (109%) too favourable for the four in which HF replaces a borate's OH, and 6 (47%) off on average for the rest.", "smiles": "Br + [OH][Zr]([OH])([OH])[O][Zr]([OH])([OH])[OH] >> [OH][Zr]([OH])([OH])[Br] + [OH][Zr]([OH])([OH])[OH]", "free_energy_at_25_C_kJ_per_mol": {"ωB97M-V": -37.9, "PBE0-D3(BJ)": -40.4, "r²SCAN-D4": -36.6, "LC-ωPBE-D3(BJ)": -35.9, "CCSD(T)": -33.4, "ωB97M-V in C-PCM": -41.1}, "energy_without_thermal_terms_by_ωB97M-V_kJ_per_mol": -26.0}, "other_saddles_or_held_points": {"about": "These are the structures' own B3LYP-D4 energies, with no thermal terms, above the reactants' complex. None is on the paths above.", "list": [{"between": ["the products' complex", "an intermediate with the bond whole, and a new group other than water on the metal"], "is_a_saddle": true, "energy_kJ_per_mol": 48.9, "changing_bonds_ang": ["O–Zr 2.92"]}, {"between": ["the reactants' complex", "an intermediate with the bond whole, and a new group other than water on the metal"], "is_a_saddle": true, "energy_kJ_per_mol": 53.0, "changing_bonds_ang": ["Zr–Br 3.41"]}]}, "starts_in_the_search": 10267, "series": ["M(OH)₃–OM(OH)₃, in which what changes is the element M", "Zr(OH)₃–OZr(OH)₃ with each etchant"], "structures_ang": {"the separate cluster": ["O -2.193 0.197 0.410", "Zr -0.830 1.626 0.613", "O -0.705 2.315 2.484", "O -1.152 3.175 -0.607", "O 0.803 0.642 0.095", "Zr 1.154 -1.198 -0.498", "O -0.678 -2.026 -0.481", "O 2.355 -2.143 0.782", "O 2.017 -1.304 -2.283", "H -1.859 -0.671 0.086", "H -0.730 1.782 3.292", "H -1.416 3.128 -1.537", "H -1.011 -2.685 -1.108", "H 2.250 -2.194 1.743", "H 1.997 -0.644 -2.992"], "the reactants' complex": ["O 2.100 1.485 -2.245", "Zr 0.350 1.771 -1.338", "O 0.649 2.392 0.548", "O -0.205 3.389 -2.323", "O 0.379 -0.306 -0.755", "Zr -0.651 -1.491 0.755", "O 0.043 0.289 2.018", "O -2.383 -0.637 0.098", "O 1.537 -2.164 1.255", "Br 3.418 -1.539 -1.366", "O -1.239 -2.161 2.542", "O -0.704 -3.177 -0.303", "O -1.760 1.122 -1.664", "H 2.647 0.692 -2.075", "H 0.497 3.294 0.868", "H -0.882 3.817 -2.861", "H -0.433 0.502 2.834", "H 0.271 1.151 1.560", "H 2.196 -2.040 0.526", "H -3.152 -0.455 0.656", "H 1.222 -0.732 -1.033", "H -1.189 -1.800 3.437", "H 1.929 -1.737 2.035", "H -0.089 -3.919 -0.383", "H -2.119 0.442 -0.992", "H -2.432 1.809 -1.793"], "saddle 1": ["O -0.681 -1.111 1.768", "Zr 0.044 1.077 1.539", "O -1.847 1.397 0.839", "O -0.157 1.332 3.488", "O 0.759 0.296 -0.366", "Zr -0.097 -0.975 -1.802", "O -0.683 -0.974 -3.713", "O -1.711 0.633 -1.654", "O 1.561 -2.019 -2.137", "Br 2.098 1.985 -2.642", "O 2.053 0.085 2.146", "O -1.168 -2.214 -0.642", "O 0.871 2.822 1.031", "H -0.903 -1.607 0.931", "H -2.623 1.035 1.291", "H 0.094 1.037 4.371", "H -0.100 -1.693 2.283", "H -1.091 -0.245 -4.200", "H 2.006 -2.331 -2.936", "H -2.565 0.516 -2.096", "H 1.338 0.938 -0.855", "H 2.431 -0.578 1.544", "H -1.880 0.971 -0.718", "H -1.117 -3.181 -0.669", "H 1.206 3.066 0.155", "H 2.163 -0.263 3.045"], "intermediate 1": ["O -1.080 -3.354 1.478", "Zr -1.331 -1.602 0.510", "O -0.033 -0.805 2.252", "O -2.249 -2.292 -1.126", "O -0.819 0.387 -0.261", "Zr 0.948 1.630 -0.406", "O 0.097 1.950 -2.571", "O 2.143 3.144 -0.850", "O 1.477 1.194 1.489", "Br -0.982 3.554 0.306", "O 0.708 -2.036 -0.433", "O 1.972 0.079 -1.256", "O -2.966 -0.856 1.393", "H -0.480 -3.590 2.198", "H 0.590 -0.041 2.052", "H -1.948 -2.853 -1.852", "H -0.755 1.535 -2.787", "H 0.060 2.847 -2.939", "H 2.052 1.674 2.100", "H 2.109 4.087 -1.054", "H -1.624 0.928 -0.233", "H 1.263 -1.265 -0.782", "H 0.472 -1.454 2.765", "H 2.147 0.049 -2.208", "H -3.079 -0.286 2.165", "H 1.306 -2.624 0.051"], "saddle 2": ["O -3.446 -0.218 0.586", "Zr -1.544 0.140 0.993", "O 0.424 1.209 1.318", "O -1.088 0.895 -1.072", "O -0.665 -1.577 0.443", "Zr 2.120 -1.223 -1.102", "O 2.086 -2.001 0.736", "O 0.699 -0.380 -2.367", "O 3.935 -1.477 -1.845", "Br 1.077 -3.583 -2.164", "O -2.217 2.381 1.091", "O 2.299 0.702 -0.352", "O -1.577 -0.056 2.976", "H -4.148 0.043 -0.024", "H 0.799 1.176 2.211", "H -0.365 0.412 -1.622", "H 1.172 -2.038 1.079", "H -1.004 1.846 -1.238", "H 4.226 -1.296 -2.751", "H 0.245 -0.981 -2.977", "H -0.934 -2.202 -0.246", "H -3.091 2.562 1.473", "H 1.191 1.037 0.659", "H 2.367 1.432 -0.986", "H -0.957 0.186 3.676", "H -1.605 3.013 1.502"], "the products' complex": ["O 0.563 -1.898 -1.147", "Zr 2.085 -0.548 -1.329", "O 1.869 -0.424 0.936", "O 1.466 1.394 -1.114", "O 3.956 -1.163 -0.907", "Zr -2.044 0.653 1.272", "O -1.107 1.325 -0.678", "O -2.627 2.477 1.769", "O -2.942 -0.335 2.738", "Br -4.128 0.232 -0.514", "O -1.276 -1.383 0.608", "O -0.116 0.843 1.968", "O 2.272 -0.580 -3.272", "H 0.216 -2.328 -1.943", "H 1.080 0.070 1.356", "H 1.638 2.025 -1.829", "H -0.110 1.380 -0.840", "H -1.536 1.151 -1.529", "H -3.126 -1.262 2.939", "H -2.521 3.377 1.434", "H 4.307 -1.176 -0.005", "H -0.580 -1.585 -0.099", "H 2.005 -1.231 1.455", "H 0.185 1.718 2.256", "H 2.298 -0.558 -4.234", "H -1.826 -2.174 0.710"], "intermediate 2": ["O -1.417 1.584 0.779", "Zr 0.430 0.734 1.093", "O 2.404 -0.340 1.752", "O -0.272 -1.189 1.458", "O 0.715 0.455 -0.844", "Zr -0.165 -0.357 -2.430", "O -0.018 1.122 -3.764", "O -2.063 0.667 -1.575", "O 1.307 -1.492 -3.156", "Br -2.185 -1.706 -3.849", "O 1.575 2.358 1.470", "O -0.734 -2.025 -0.943", "O 0.006 0.891 3.419", "H -2.082 1.728 1.466", "H 2.515 -1.278 1.527", "H 0.057 -1.816 2.116", "H -0.540 1.915 -3.945", "H -1.938 1.035 -0.641", "H 1.637 -2.380 -2.970", "H -0.175 0.087 3.933", "H -2.921 0.218 -1.602", "H 2.226 2.524 2.165", "H -1.581 -2.488 -1.024", "H -0.596 -1.793 0.038", "H 3.250 0.092 1.550", "H 0.563 1.454 3.980"], "saddle 3": ["O -2.207 -0.857 0.227", "Zr -0.684 -0.104 1.766", "O -1.429 -2.116 2.711", "O 0.817 0.056 3.057", "O -0.193 1.200 0.350", "Zr 0.213 1.069 -1.571", "O -1.581 0.201 -2.082", "O 0.054 2.754 -2.653", "O 1.193 -0.712 -1.722", "Br 2.887 1.512 -4.227", "O -2.084 0.837 2.815", "O 2.352 1.929 -1.114", "O 0.575 -1.728 0.658", "H -2.414 -1.802 0.167", "H -0.902 -2.918 2.561", "H 1.735 -0.241 3.105", "H -2.290 0.677 -2.539", "H -2.068 -0.513 -0.714", "H 2.042 -0.854 -2.165", "H 1.340 -2.080 1.139", "H 0.672 2.906 -3.387", "H -3.024 1.026 2.694", "H 2.832 1.916 -1.982", "H 2.888 1.393 -0.506", "H -1.629 -2.098 3.661", "H 0.906 -1.451 -0.248"]}, "run_times": ["search by a learned potential (OrbMol-v2) plus a model of solvation (26 atoms): 577 s on 32 vCPUs (AMD EPYC).", "convergence of saddles, with the descents to their ends, by B3LYP-D4 in C-PCM water, in PySCF, 10 runs (26 atoms): 574 to 3,692 s each on 16 vCPUs (AMD EPYC, Intel Xeon).", "relaxation of the lowest candidates by B3LYP-D4 in C-PCM water, in PySCF, 6 runs (26 atoms): 61 to 1,432 s each on 16 vCPUs (AMD EPYC, Intel Xeon).", "search by a learned potential (OrbMol-v2) plus a model of solvation, 6 runs (11 to 26 atoms): 127 to 1,259 s each on 16 vCPUs (AMD EPYC, Intel Xeon).", "vibrations by B3LYP-D4 in C-PCM water, in PySCF, 8 runs (26 atoms): 648 to 995 s each on 32 vCPUs (AMD EPYC, Intel Xeon).", "def2-TZVPD single points in PySCF, in four functionals in SMD water, and in ωB97M-V also in C-PCM and a vacuum, 12 runs (26 atoms): 734 to 1,276 s each on 8 vCPUs (AMD EPYC, Intel Xeon).", "relaxation of the lowest candidates by B3LYP-D4 in C-PCM water, in PySCF (15 atoms): 233 s on 8 vCPUs (AMD EPYC).", "vibrations by B3LYP-D4 in C-PCM water, in PySCF (15 atoms): 340 s on 16 vCPUs (AMD EPYC).", "relaxation of the lowest candidates by B3LYP-D4 in C-PCM water, in PySCF, 4 runs (2 to 11 atoms): 16 to 141 s each on 4 vCPUs (AMD EPYC, Intel Xeon).", "vibrations by B3LYP-D4 in C-PCM water, in PySCF, 4 runs (2 to 11 atoms): 7 to 268 s each on 4 vCPUs (AMD EPYC, Intel Xeon).", "search by a learned potential (OrbMol-v2) plus a model of solvation, 3 runs (2 to 9 atoms): 18 to 228 s each on 4 vCPUs (AMD EPYC, Intel Xeon).", "def2-TZVPD single points in PySCF, in four functionals in SMD water, and in ωB97M-V also in C-PCM and a vacuum, 5 runs (2 to 15 atoms): 16 to 511 s each on 4 vCPUs (AMD EPYC, Intel Xeon)."]}